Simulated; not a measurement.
{"formula": "C12H9CoO4", "space_group": "C2/c", "property": "band gap under pressure", "method": {"name": "r²SCAN+rVV10, from cells of slightly less and more volume with the shape and atoms relaxed, at 0 K", "program": "dft", "known_error": "In our tests of r²SCAN on nine mostly stiff crystals without moments, the gap's dE/d ln V was on average 1.0 eV from the measured one and its dE/dP 7 meV per GPa, though a soft crystal's error per GPa can be many times that."}, "notes": ["Its molecules, chains or layers are only weakly bound to one another, so the modulus, and any slope per GPa, is rough.", "The remaining notes are on the crystal's structure and ground state.", "The gap in r²SCAN+rVV10 is typically 20 to 30% too narrow, by our tests."], "caution": "Some of these results are doubtful; see the notes after them.", "structure": {"cell": {"a": 7.208, "b": 10.742, "c": 12.162, "beta": 94.15}, "sites": [["Co", "4c", 0.25, 0.25, 0], ["H", "4e", 0, 0.0463, 0.25], ["H", "8f", 0.0409, 0.2791, 0.3657], ["H", "8f", 0.1159, 0.2298, 0.5844], ["H", "8f", 0.1297, 0.3586, 0.8042], ["H", "8f", 0.1546, 0.0084, 0.0529], ["C", "8f", 0.0152, 0.2953, 0.5482], ["C", "8f", 0.025, 0.3203, 0.0662], ["C", "8f", 0.1129, 0.365, 0.8915], ["C", "8f", 0.1771, 0.4064, 0.0763], ["C", "8f", 0.22, 0.0547, 0.8181], ["C", "8f", 0.2299, 0.4345, 0.9679], ["O", "8f", 0.116, 0.0424, 0.3269], ["O", "8f", 0.2372, 0.1154, 0.7336]], "relaxed_in": "r²SCAN+rVV10", "starting_structure": "a measured one from the Crystallography Open Database"}, "values": {"gap_slope_with_pressure_meV_per_GPa": 29.8, "gap_slope_with_log_volume_eV": -0.53, "least_direct_gap_slope_with_log_volume_eV": -0.53, "hydrostatic_bulk_modulus_GPa": 17.7}, "ground_state": {"method": "r²SCAN+rVV10", "program": "dft", "energy_above_hull_meV_per_atom": 222, "band_gap_eV": 2.73, "magnetic_order": "none"}, "notes_on_the_results": {"notes": ["With 2% less and more volume (steps of 0.02 in ln V), and the shape and atoms relaxed, the pressure changes by +0.39 and −0.32 GPa, which is a bulk modulus of 17.7 GPa. Each 1% of volume changes a by 0.50%, b by 0.33% and c by 0.17%, and the angles too.", "The r²SCAN+rVV10 gap changes by +11 meV when squeezed and by −10 meV when stretched, so dE/d ln V is −0.53 eV and dE/dP is 29.8 meV per GPa.", "The gap stays direct, so the least direct gap has nearly the same slope.", "Its elastic constants didn't settle whether the structure is mechanically stable, and these results are for it with its symmetry kept.", "A slope of under 1 eV in the volume is within the method's error, so even its sign is unsure.", "The remaining notes are on the crystal's structure and ground state.", "Its volume ends 6% smaller than in the measured structure from which it began. The calculation leaves out thermal and zero-point expansion."]}, "run_times": {"this_property": ["r²SCAN+rVV10 relaxation in a fixed cell, 9 runs (52 atoms, 100 k-points): from 20 s (4 steps) to 55 s (8 steps) on 16 vCPUs (AMD EPYC), summing to 5.0 min.", "r²SCAN+rVV10 single point with band energies, 3 runs (52 atoms, 24 k-points): from 10 s (bands at 31 k-points) to 13 s (bands at 32 k-points) on 16 vCPUs, summing to 35 s.", "Together these used 89 vCPU-minutes."]}}